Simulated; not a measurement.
{"formula": "Tl6Si2O7", "space_group": "P-3", "property": "infrared spectrum", "method": {"name": "r²SCAN, from the harmonic vibrations at Γ and the Born charges", "program": "dft", "known_error": "In our tests of r²SCAN on 200 measured infrared and Raman lines of 41 crystals, half of the frequencies were within 1.6% and nine in ten within 7%, soft ones worst, but no intensity was compared with a measurement."}, "notes": ["By symmetry, the optical modes are 15Ag + 15Eg, seen in Raman spectra alone; and 14Au + 14Eu, seen in infrared spectra alone.", "Only a few kinds of bond are examined in naming a mode's motion, so it may also stretch others.", "The lines are at their harmonic, transverse frequencies. Stability away from Γ wasn't calculated. Intensities are areas, averaged over directions and for a mole of the formula as it's written. A relative one has the largest as 100, and is null where symmetry forbids the line. Brackets give the direction of the field that is absorbed. Only the main shares of the kinetic energy are given.", "The values leave out spin–orbit coupling.", "The remaining notes are on the crystal's structure and ground state.", "The gap in r²SCAN is typically 20 to 30% too narrow, by our tests."], "caution": "Some of these results are doubtful; see the notes after them.", "structure": {"cell": {"a": 9.735, "c": 7.924}, "sites": [["Tl", "6g", 0.0366, 0.3525, 0.1317], ["Tl", "6g", 0.0527, 0.3597, 0.6204], ["Si", "2d", "1/3", "2/3", 0.3333], ["Si", "2d", "1/3", "2/3", 0.9156], ["O", "2d", "1/3", "2/3", 0.1243], ["O", "6g", 0.1489, 0.5549, 0.3887], ["O", "6g", 0.1496, 0.5522, 0.8593]], "relaxed_in": "r²SCAN", "starting_structure": "a calculated one from the Materials Project"}, "values": {"infrared_active_lines": 28, "strongest_line_cm-1": 895, "its_intensity_km_per_mol": 4808, "total_intensity_km_per_mol": 10435, "highest_polar_longitudinal_frequency_cm-1": 1043, "lines": [{"frequency_cm-1": 17, "symmetry": "Au (∥ c)", "relative_intensity": 0, "raman_active": false, "kinetic_energy": "Tl 93%"}, {"frequency_cm-1": 30, "symmetry": "Ag", "relative_intensity": null, "raman_active": true, "kinetic_energy": "Tl 96%"}, {"frequency_cm-1": 33, "symmetry": "Eu (⊥ c)", "relative_intensity": 0, "raman_active": false, "kinetic_energy": "Tl 92%"}, {"frequency_cm-1": 37, "symmetry": "Eg", "relative_intensity": null, "raman_active": true, "kinetic_energy": "Tl 91%"}, {"frequency_cm-1": 38, "symmetry": "Ag", "relative_intensity": null, "raman_active": true, "kinetic_energy": "Tl 94%"}, {"frequency_cm-1": 39, "symmetry": "Au (∥ c)", "relative_intensity": 0, "raman_active": false, "kinetic_energy": "Tl 94%"}, {"frequency_cm-1": 41, "symmetry": "Eu (⊥ c)", "relative_intensity": 0, "raman_active": false, "kinetic_energy": "Tl 88%"}, {"frequency_cm-1": 42, "symmetry": "Eg", "relative_intensity": null, "raman_active": true, "kinetic_energy": "Tl 94%"}, {"frequency_cm-1": 44, "symmetry": "Eg", "relative_intensity": null, "raman_active": true, "kinetic_energy": "Tl 94%"}, {"frequency_cm-1": 45, "symmetry": "Ag", "relative_intensity": null, "raman_active": true, "kinetic_energy": "Tl 98%"}, {"frequency_cm-1": 46, "symmetry": "Eu (⊥ c)", "relative_intensity": 0, "raman_active": false, "kinetic_energy": "Tl 93%"}, {"frequency_cm-1": 49, "symmetry": "Eg", "relative_intensity": null, "raman_active": true, "kinetic_energy": "Tl 94%"}, {"frequency_cm-1": 55, "symmetry": "Au (∥ c)", "relative_intensity": 0, "raman_active": false, "kinetic_energy": "Tl 98%"}, {"frequency_cm-1": 57, "symmetry": "Ag", "relative_intensity": null, "raman_active": true, "kinetic_energy": "Tl 99%"}, {"frequency_cm-1": 59, "symmetry": "Eu (⊥ c)", "relative_intensity": 0, "raman_active": false, "kinetic_energy": "Tl 98%"}, {"frequency_cm-1": 72, "symmetry": "Au (∥ c)", "relative_intensity": 3, "raman_active": false, "kinetic_energy": "Tl 74%, O 17%"}, {"frequency_cm-1": 73, "symmetry": "Eg", "relative_intensity": null, "raman_active": true, "kinetic_energy": "Tl 87%"}, {"frequency_cm-1": 75, "symmetry": "Ag", "relative_intensity": null, "raman_active": true, "kinetic_energy": "Tl 84%"}, {"frequency_cm-1": 78, "symmetry": "Eu (⊥ c)", "relative_intensity": 0, "raman_active": false, "kinetic_energy": "Tl 95%"}, {"frequency_cm-1": 80, "symmetry": "Au (∥ c)", "relative_intensity": 0, "raman_active": false, "kinetic_energy": "Tl 99%"}, {"frequency_cm-1": 82, "symmetry": "Eg", "relative_intensity": null, "raman_active": true, "kinetic_energy": "Tl 83%"}, {"frequency_cm-1": 89, "symmetry": "Eu (⊥ c)", "relative_intensity": 2, "raman_active": false, "kinetic_energy": "O 72%, Tl 24%", "motion": "bends Si₂O₇ groups"}, {"frequency_cm-1": 99, "symmetry": "Eg", "relative_intensity": null, "raman_active": true, "kinetic_energy": "O 59%, Tl 38%"}, {"frequency_cm-1": 101, "symmetry": "Ag", "relative_intensity": null, "raman_active": true, "kinetic_energy": "Tl 99%"}, {"frequency_cm-1": 108, "symmetry": "Au (∥ c)", "relative_intensity": 9, "raman_active": false, "kinetic_energy": "O 43%, Tl 40%, Si 18%", "motion": "shifts Si₂O₇ groups"}, {"frequency_cm-1": 116, "symmetry": "Ag", "relative_intensity": null, "raman_active": true, "kinetic_energy": "O 57%, Si 24%, Tl 19%", "motion": "shifts Si₂O₇ groups"}, {"frequency_cm-1": 148, "symmetry": "Eg", "relative_intensity": null, "raman_active": true, "kinetic_energy": "O 77%", "motion": "turns Si₂O₇ groups"}, {"frequency_cm-1": 152, "symmetry": "Eu (⊥ c)", "relative_intensity": 0, "raman_active": false, "kinetic_energy": "O 77%", "motion": "turns Si₂O₇ groups"}, {"frequency_cm-1": 175, "symmetry": "Eg", "relative_intensity": null, "raman_active": true, "kinetic_energy": "O 72%, Si 21%", "motion": "shifts Si₂O₇ groups"}, {"frequency_cm-1": 192, "symmetry": "Ag", "relative_intensity": null, "raman_active": true, "kinetic_energy": "O 95%", "motion": "turns Si₂O₇ groups"}, {"frequency_cm-1": 193, "symmetry": "Eu (⊥ c)", "relative_intensity": 20, "raman_active": false, "kinetic_energy": "O 66%, Si 23%", "motion": "shifts Si₂O₇ groups"}, {"frequency_cm-1": 207, "symmetry": "Au (∥ c)", "relative_intensity": 0, "raman_active": false, "kinetic_energy": "O 91%", "motion": "bends Si₂O₇ groups"}, {"frequency_cm-1": 217, "symmetry": "Ag", "relative_intensity": null, "raman_active": true, "kinetic_energy": "O 90%", "motion": "bends Si₂O₇ groups"}, {"frequency_cm-1": 234, "symmetry": "Au (∥ c)", "relative_intensity": 0, "raman_active": false, "kinetic_energy": "O 92%", "motion": "stretches Tl–O"}, {"frequency_cm-1": 295, "symmetry": "Eu (⊥ c)", "relative_intensity": 0, "raman_active": false, "kinetic_energy": "O 87%", "motion": "bends Si₂O₇ groups"}, {"frequency_cm-1": 296, "symmetry": "Eg", "relative_intensity": null, "raman_active": true, "kinetic_energy": "O 88%", "motion": "bends Si₂O₇ groups"}, {"frequency_cm-1": 310, "symmetry": "Ag", "relative_intensity": null, "raman_active": true, "kinetic_energy": "O 86%", "motion": "bends Si₂O₇ groups"}, {"frequency_cm-1": 310, "symmetry": "Au (∥ c)", "relative_intensity": 0, "raman_active": false, "kinetic_energy": "O 86%", "motion": "bends Si₂O₇ groups"}, {"frequency_cm-1": 365, "symmetry": "Eg", "relative_intensity": null, "raman_active": true, "kinetic_energy": "O 98%", "motion": "bends Si₂O₇ groups"}, {"frequency_cm-1": 381, "symmetry": "Eu (⊥ c)", "relative_intensity": 2, "raman_active": false, "kinetic_energy": "O 97%", "motion": "bends Si₂O₇ groups"}, {"frequency_cm-1": 439, "symmetry": "Ag", "relative_intensity": null, "raman_active": true, "kinetic_energy": "O 58%, Si 42%", "motion": "bends Si₂O₇ groups"}, {"frequency_cm-1": 441, "symmetry": "Au (∥ c)", "relative_intensity": 18, "raman_active": false, "kinetic_energy": "O 58%, Si 41%", "motion": "bends Si₂O₇ groups"}, {"frequency_cm-1": 451, "symmetry": "Eg", "relative_intensity": null, "raman_active": true, "kinetic_energy": "O 74%, Si 26%", "motion": "bends Si₂O₇ groups"}, {"frequency_cm-1": 451, "symmetry": "Eu (⊥ c)", "relative_intensity": 0, "raman_active": false, "kinetic_energy": "O 74%, Si 26%", "motion": "bends Si₂O₇ groups"}, {"frequency_cm-1": 478, "symmetry": "Eg", "relative_intensity": null, "raman_active": true, "kinetic_energy": "O 77%, Si 23%", "motion": "bends Si₂O₇ groups"}, {"frequency_cm-1": 489, "symmetry": "Eu (⊥ c)", "relative_intensity": 27, "raman_active": false, "kinetic_energy": "O 79%, Si 21%", "motion": "bends Si₂O₇ groups"}, {"frequency_cm-1": 604, "symmetry": "Au (∥ c)", "relative_intensity": 0, "raman_active": false, "kinetic_energy": "Si 64%, O 35%", "motion": "stretches Si–O symmetrically"}, {"frequency_cm-1": 605, "symmetry": "Ag", "relative_intensity": null, "raman_active": true, "kinetic_energy": "Si 65%, O 35%", "motion": "stretches Si–O symmetrically"}, {"frequency_cm-1": 805, "symmetry": "Au (∥ c)", "relative_intensity": 15, "raman_active": false, "kinetic_energy": "O 88%", "motion": "stretches Si–O symmetrically"}, {"frequency_cm-1": 805, "symmetry": "Ag", "relative_intensity": null, "raman_active": true, "kinetic_energy": "O 88%", "motion": "stretches Si–O symmetrically"}, {"frequency_cm-1": 870, "symmetry": "Au (∥ c)", "relative_intensity": 0, "raman_active": false, "kinetic_energy": "O 78%, Si 22%", "motion": "stretches Si–O symmetrically"}, {"frequency_cm-1": 873, "symmetry": "Ag", "relative_intensity": null, "raman_active": true, "kinetic_energy": "O 79%, Si 21%", "motion": "stretches Si–O symmetrically"}, {"frequency_cm-1": 895, "symmetry": "Eu (⊥ c)", "relative_intensity": 100, "raman_active": false, "kinetic_energy": "O 54%, Si 46%", "motion": "stretches Si–O antisymmetrically"}, {"frequency_cm-1": 900, "symmetry": "Eg", "relative_intensity": null, "raman_active": true, "kinetic_energy": "O 54%, Si 46%", "motion": "stretches Si–O antisymmetrically"}, {"frequency_cm-1": 900, "symmetry": "Eu (⊥ c)", "relative_intensity": 2, "raman_active": false, "kinetic_energy": "O 54%, Si 46%", "motion": "stretches Si–O antisymmetrically"}, {"frequency_cm-1": 930, "symmetry": "Eg", "relative_intensity": null, "raman_active": true, "kinetic_energy": "O 54%, Si 45%", "motion": "stretches Si–O antisymmetrically"}, {"frequency_cm-1": 1028, "symmetry": "Ag", "relative_intensity": null, "raman_active": true, "kinetic_energy": "O 88%", "motion": "stretches Si–O antisymmetrically"}, {"frequency_cm-1": 1028, "symmetry": "Au (∥ c)", "relative_intensity": 16, "raman_active": false, "kinetic_energy": "O 88%", "motion": "stretches Si–O antisymmetrically"}]}, "ground_state": {"method": "r²SCAN", "program": "dft", "energy_above_hull_meV_per_atom": 0, "magnetic_order": "none"}, "notes_on_the_results": {"notes": ["The Born charges, as means over directions and each element's atoms, are 1.62 for Tl, 3.48 for Si and −2.38 for O. A line's dipole needn't follow from the mean Born charges, since their principal values run from 1.13 to 1.88 for Tl and from −3.60 to −1.80 for O.", "The lowest vibration at Γ, at 17 cm⁻¹, is too near zero to tell whether the crystal would distort."]}, "run_times": {"this_property": ["r²SCAN DFPT Γ-point phonons, permittivity and Born charges with their ground state (30 atoms, 36 k-points, further k-points of its own for the field's response): 5.2 min on 16 vCPUs (Intel Xeon)."]}}